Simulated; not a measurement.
{"formula": "YIn3", "space_group": "Pm-3m", "property": "relaxed structure and formation energy", "method": {"name": "r²SCAN", "program": "dft", "known_error": "On alloys and other crystals with few anions or none in our tests, it missed measured formation enthalpies by 0.05 eV per atom and volumes by 1.5% on average."}, "notes": ["A learned potential took the relaxation's first steps, and DFT finished it. No distortion of lower symmetry was looked for, except any that an order of spins or orbitals brings, so the crystal may be unstable against one.", "The hull is built from a list of measured and predicted phases of these elements, in the same method. Most of those were relaxed by a learned potential and then loosely by DFT, which in a few left the potential's cell as it was.", "In our tests the cohesive energies of 22 transition metals missed by 0.4 eV per atom on average, and a compound carries its elements' errors in proportion.", "The states at the Fermi level are averaged over about 0.1 eV."], "caution": "Some of these results are doubtful; see the notes after them.", "structure": {"cell": {"a": 4.614}, "sites": [["Y", "1a", 0, 0, 0], ["In", "3c", 0, 0.5, 0.5]], "relaxed_in": "r²SCAN", "before_relaxation": {"source": "a measured one from the Crystallography Open Database", "space_group": "Pm-3m", "cell": {"a": 4.6}, "sites": [["Y", "1a", 0, 0, 0], ["In", "3c", 0, 0.5, 0.5]]}}, "values": {"formation_energy_eV_per_atom": -0.528, "energy_above_hull_meV_per_atom": 0, "cohesive_energy_eV_per_atom": 3.36, "band_gap_eV": 0.0, "states_at_fermi_level_per_eV_per_atom": 0.49, "unenhanced_sommerfeld_coefficient_mJ_per_K2_per_mol_of_atoms": 1.15, "density_g_per_cm3": 7.33, "volume_Å3_per_atom": 24.55, "magnetic_order": "none", "dimensions_of_bonding": 3, "is_polar": false, "nearest_neighbours_Å": {"Y–In": 3.26}, "neighbours": {"Y": "12 In at 3.26 Å [cuboctahedron]", "In": "4 Y at 3.26 Å and 8 In at 3.26 Å [cuboctahedron]"}, "lowest_mixture_of_other_formulas": [{"formula": "YIn2", "space_group": "Cmmm", "share_of_atoms": 0.6, "formation_energy_eV_per_atom": -0.573, "structure_is_by_analogy": true}, {"formula": "YIn7", "space_group": "Fm-3m", "share_of_atoms": 0.4, "formation_energy_eV_per_atom": -0.221, "structure_is_from": "Alexandria"}], "energy_above_that_mixture_meV_per_atom": -96}, "measured": ["Measured at an unlisted temperature: a = 4.600 Å (Yatsenko et al., Journal of the Less-Common Metals 90, 95, 1983; COD 1539399). The relaxed volume is 0.9% larger.", "The measured resistivity is about 8 μΩ cm, at room temperature, by a four-wire technique, on single crystals (Johnson et al., arXiv:1112.3083, 2011).", "The measured superconducting critical temperature is 0.825 K, by heat capacity, on a single crystal (Johnson et al., arXiv:1112.3083, 2011).", "Measured: band gap 0 eV (L1_2, a metal, no gap).", "Measured: volume 24.33 Å³/atom (diffraction)."], "notes_on_the_results": {"notes": ["The formation energy is relative to hcp Y (ferromagnetic in r²SCAN, unlike the real metal; the moments lower it by about 40 meV per atom) and tetragonal In.", "Learned potentials relaxed some other structures of this formula and put them higher, and DFT didn't calculate them, so one may still be lower. The nearest are in space groups R-3m and P6_3/mmc, and are estimated to lie about 45 and 75 meV per atom higher.", "The relaxed crystal is itself among the listed phases, one from the Materials Project, and the Materials Project or the COD lists a sample in its space group.", "No lower state came from starting with parallel or opposed spins."]}, "run_times": {"relaxation_and_ground_state": ["r²SCAN single point, 8 runs: from 2 s (4 atoms, 500 k-points, light settings) to 32 s (8 atoms, 250 k-points, spin-polarised, light settings) on 4 vCPUs (Intel Xeon), summing to 84 s.", "r²SCAN relaxation, 2 runs (4 atoms, 4 steps): 9 s (500 k-points) and 19 s (2,000 k-points) on 4 vCPUs (Intel Xeon).", "r²SCAN single point with band energies (4 atoms, 500 k-points, bands at 91 k-points): 6 s on 4 vCPUs (Intel Xeon).", "Together these used 7.9 vCPU-minutes."]}}